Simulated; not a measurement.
{"formula": "KAmPo2", "space_group": "R-3m", "property": "band gap", "method": {"name": "HSE06, without phonons or spin–orbit coupling", "program": "dft", "known_error": "In our tests HSE06 left no gap in two magnets that are measured to have one of about 1 eV or more."}, "notes": ["The calculation keeps the crystal's symmetry, so it could miss a gap that needs orbitals or charges to order, or atoms to pair.", "The remaining notes are on the crystal's structure and ground state.", "Nearly all the compounds of Am and Po from which the hull is built are copies of like elements' compounds, so a missing competing phase is likelier than usual.", "A partly filled 5f shell has several states in r²SCAN, and a calculation can end in one that is up to 0.1 eV per atom above the lowest, with another gap and another ranking of the magnetic orders. In our tests, r²SCAN's volumes for metals with moments on americium ran from 4 to 15% too large. In our tests against measurement, r²SCAN bound trivalent americium too weakly, by about 0.8 eV for each Am atom, and tetravalent by 0.4. So it can make americium divalent where it really isn't.", "The ground state's moments on americium are the spins alone, without the orbital moments that spin–orbit coupling brings. In trivalent americium, the usual kind, the orbital moment cancels the spin, so americium may really have no moment.", "DFT can miss strong correlation in the 5f bands of americium, so the real states at the Fermi level may be quite different.", "r²SCAN+rVV10 can give a metal moments that are too large, or that the real one lacks, and can choose the wrong order."], "caution": "The crystal's structure or ground state is in some doubt; see the notes after the results.", "values": {"band_gap_eV": 0.0}, "structure": {"cell": {"a": 4.685, "c": 24.659}, "sites": [["K", "3a", 0, 0, 0], ["Am", "3b", 0, 0, 0.5], ["Po", "6c", 0, 0, 0.2388]], "relaxed_in": "r²SCAN+rVV10", "starting_structure": "a guess, made by putting other elements into another crystal's structure, with its cell estimated from like compounds, by learned potentials and a fit to DFT's volumes"}, "ground_state": {"method": "r²SCAN+rVV10", "program": "dft", "energy_above_hull_meV_per_atom": 9, "band_gap_eV": 0.0, "band_gap_with_spin_orbit_eV": 0.0, "magnetic_order": "antiferromagnetic", "kind_of_order_is_decided_in_this_method": false}, "notes_on_the_results": {"notes": ["The remaining notes are on the crystal's structure and ground state.", "The magnetic order is undecided, since the lowest states are too close to rank with confidence."]}, "run_times": {"this_property": ["HSE06 single point with band energies (8 atoms, 64 k-points, bands at 5 k-points, spin-polarised): 12 min on 16 vCPUs (Intel Xeon).", "HSE06 single point with band energies (8 atoms, 64 k-points, bands at 5 k-points, spin-polarised): 9.0 min on 32 vCPUs (Intel Xeon).", "PBEsol+U single point, 3 runs (8 atoms, 16 k-points, spin-polarised): 10 to 11 s each on 4 vCPUs (Intel Xeon), summing to 32 s.", "PBEsol+U search for the lowest filling of the orbitals (8 atoms, 16 k-points, spin-polarised, light settings): 7 s on 4 vCPUs (Intel Xeon).", "Together these used 8.1 vCPU-hours."]}}